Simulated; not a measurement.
{"formula": "TiMoCrMn", "space_group": "F-43m", "property": "magnetic moments under pressure", "method": {"name": "r²SCAN, from cells of slightly less and more volume with the shape and atoms relaxed, at 0 K", "program": "dft", "known_error": "In our tests of r²SCAN on three strongly magnetic metals, the net moment's fall with pressure was within 12% of the measured one in two of them, but three times too small in YFe₂, and in 29 crystals whose d ln m/d ln V was 1 or more, another meta-GGA found no magnetic order in half, and typically differed by a factor of two in the rest."}, "notes": ["The remaining notes are on the crystal's structure and ground state.", "r²SCAN puts the magnetic metals Cr, Fe and Co too low in energy beside many of their compounds, so one that has been made can seem unstable, most of all where that element is among its competing phases.", "r²SCAN can give a metal moments that are too large, or that the real one lacks, and can choose the wrong order."], "values": {"log_moment_slope_with_log_volume": 5.39, "hydrostatic_bulk_modulus_GPa": 199}, "structure": {"cell": {"a": 5.981}, "sites": [["Ti", "4a", 0, 0, 0], ["Mo", "4b", 0.5, 0.5, 0.5], ["Cr", "4c", 0.25, 0.25, 0.25], ["Mn", "4d", 0.75, 0.75, 0.75]], "relaxed_in": "r²SCAN", "starting_structure": "a calculated one from the Alexandria database"}, "ground_state": {"method": "r²SCAN", "program": "dft", "energy_above_hull_meV_per_atom": 141, "magnetic_order": "ferromagnetic"}, "notes_on_the_results": {"notes": ["With 2% less and more volume (steps of 0.02 in ln V), and the shape and atoms relaxed, in the same magnetic order, the pressure changes by +4.20 and −3.76 GPa, which is a bulk modulus of 199 GPa.", "The integral of the spin density's size, which is 0.75 μB per atom, changes by −10.18% when squeezed and by +11.38% when stretched, so d ln m/d ln V is 5.39. The net moment changes by −0.029 and +0.026 μB per formula unit."]}, "run_times": {"this_property": ["r²SCAN relaxation in a fixed cell, 3 runs (4 atoms, 16×16×16 k-mesh, spin-polarised, 1 step): 11 to 18 s each on 16 vCPUs (Intel Xeon), summing to 41 s."]}}